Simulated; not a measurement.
{"formula": "PtAu2Ga2Sn2", "space_group": "C2/m", "property": "Mössbauer parameters", "of": {"nucleus": "119Sn"}, "method": {"name": "r²SCAN", "program": "dft", "known_error": "In our tests its isomer shifts missed 27 measured ones by 0.12 mm/s on average, and its splittings were typically a quarter off, and too large for tin(II)."}, "notes": ["The parameters are for atoms at rest. Velocities are for the γ ray of 23.87 keV. The splitting has the sign of eQVzz, for the excited level's tabulated quadrupole moment Q of −132 mb (Stone, IAEA, INDC(NDS)-0833, 2021).", "The isomer shift is against CaSnO₃ or SnO₂, from the density at the nucleus by a straight line that is fitted to the measured shifts of 27 sites. How well it ranks similar crystals hasn't been tested.", "Spin–orbit coupling is left out, which can move the gradients at and beside Pt, Au and Sn. In our tests it moved some heavy elements' by next to nothing, and Bi's in Bi₂Se₃ by over half."], "values": {"sites": {"Sn": {"isomer_shift_mm_per_s": 2.26, "quadrupole_splitting_mm_per_s": -1.5, "Vzz_1e21_V_per_m2": 17.9, "asymmetry": 0.24, "Vzz_axis": "at 84° to its shortest bond (to Pt)"}}}, "structure": {"cell": {"a": 12.794, "b": 3.965, "c": 6.353, "beta": 117.51}, "sites": [["Pt", "2a", 0, 0, 0], ["Au", "4i", 0.2617, 0, 0.3265], ["Ga", "4i", 0.088, 0, 0.4529], ["Sn", "4i", 0.3712, 0, 0.0449]], "relaxed_in": "r²SCAN", "starting_structure": "a calculated one from the Alexandria database"}, "ground_state": {"method": "r²SCAN", "program": "dft", "energy_above_hull_meV_per_atom": 95, "magnetic_order": "none"}, "notes_on_the_results": {"notes": ["By Löwdin's projections, Sn's valence shell holds 1.58 s and 2.44 p electrons, of which the p orbital along the axis of Vzz holds 0.70 electrons, and the two across it 0.87 each on average. These counts move charge from anions to cations, so they compare only between sites with like neighbours, and to about 0.03 electron. In our tests an imbalance of under 0.2 electron followed the gradient poorly. In a few test crystals an s electron was worth about +3.6 mm/s of shift, and a p electron −0.4."]}, "run_times": {"this_property": ["r²SCAN single point with electric field gradients, 2 runs (7 atoms): 44 s (1,470 k-points) and 49 s (3,000 k-points) on 16 vCPUs (Intel Xeon).", "r²SCAN single point (7 atoms, 648 k-points): 21 s on 16 vCPUs (Intel Xeon).", "Together these used 30 vCPU-minutes."]}}